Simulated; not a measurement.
{"formula": "CaRh4In3", "space_group": "P4/mmm", "property": "optical response and colour of a metal", "method": {"name": "r²SCAN", "program": "dft", "known_error": "In our tests on 21 metals, its reflectance near 633 nm missed the measured one by 4 percentage points in the median, but by 19 to 28 in copper, TiN and AuAl₂, and in an earlier test by 38 in VN."}, "notes": ["The spectrum is that of independent particles, without local fields or spin–orbit coupling. The free electrons' damping isn't calculated, but taken as 0.1 eV. The transitions between bands are smeared by 0.1 eV, and their lifetimes, which would smooth peaks and dips, are left out.", "A reflectance is a flat surface's at normal incidence, and the colour is that of its mirror reflection in daylight. They and ε are means over polarisations. The film is free-standing and has that mean ε, and the sunlight is AM1.5G. The sphere is far smaller than the wavelength, and a value for a range is a mean over photon energy.", "The lowest plasmon is taken as the first energy at which ε₁ rises through zero with an ε₂ under 2, or under 5 if that zero is sharp. The strongest peak of energy loss can lie far higher. Over 8 eV ε₁ often grazes zero, so the plasmon can be many eV wide, and another zero could have counted. Its energy hasn't been tested against measurement."], "structure": {"cell": {"a": 4.568, "c": 6.521}, "sites": [["Ca", "1a", 0, 0, 0], ["Rh", "4i", 0, 0.5, 0.2643], ["In", "1b", 0, 0, 0.5], ["In", "1c", 0.5, 0.5, 0], ["In", "1d", 0.5, 0.5, 0.5]], "relaxed_in": "r²SCAN", "starting_structure": "a calculated one from the Alexandria database"}, "values": {"unscreened_plasma_energy_of_free_electrons_eV": 3.79, "least_unscreened_plasma_energy_over_polarisations_eV": 3.49, "polarisation_of_plasmon_and_onset": "across c", "lowest_plasmon_eV": 12.26, "interband_onset_eV": null, "reflectance_percent": {"450 nm": 50, "550 nm": 50, "633 nm": 55, "650 nm": 55}, "permittivity_at_633_nm": {"ε1": -0.81, "ε2": 20}, "interband_ε2": {"0.5 eV": 31, "0.75 eV": 25, "1 eV": 29, "1.25 eV": 26, "1.5 eV": 26, "2 eV": 19, "3 eV": 11, "5 eV": 6.9}, "plasmonic_quality_−ε1/ε2_at_633_nm": 0.04, "colour_CIELAB": {"L*": 77, "a*": 2, "b*": 2, "C*": 3}, "sunlight_absorbed_by_an_opaque_piece_percent": 45, "daylight_through_a_10_nm_film_percent": 26, "width_of_hyperbolic_range_eV": 0.0, "absorption_of_a_small_sphere_in_water_um2_per_um3": {"400 to 700 nm": 18, "700 to 1350 nm": 5.1}, "mean_interband_ε2_from_800_to_2500_nm": 27}, "ground_state": {"method": "r²SCAN", "program": "dft", "energy_above_hull_meV_per_atom": 0, "magnetic_order": "none"}, "notes_on_the_results": {"notes": ["The free electrons' plasma energy is 3.79 eV (3.9 across c and 3.5 along c). The plasmon is given for light polarised across c, where the crystal conducts best. That polarisation's ε₁ first rises through zero at 0.81 eV, but with an ε₂ of 30 that is too damped to count as a plasmon. The lowest zero that is sharp, or has little loss, is the plasmon at 12.26 eV.", "Up to 8 eV, the mean ε₂ of the transitions between bands has local peaks of 29 at 1.0 eV and 7.1 at 7.0 eV. For light polarised across c, the ε₂ of the transitions between bands is already over 1 at 0.3 eV, the lowest energy that is looked at, so no onset is given. A clear window, in which it stays under 1 just above the plasmon, is looked for only where the plasmon lies under 5 eV.", "At 633 nm, by axis, ε is −2.5 + 19i across c and 2.5 + 22i along c. Depending on the polarisation, it reflects 55% across c and 53% along c, a contrast of 2 points.", "The absorption of a small sphere of it in water has no strong, clear peak between 0.5 and 5 eV, but rises to 49 μm² per μm³ by 5 eV. The sphere's plasmon needs ε₁ near −3.5 and a small ε₂.", "From 1.61 eV to 2.14 eV, ε₁ is negative for one polarisation and positive for another, and that is the widest of several such stretches. But to count as hyperbolic it has to be larger in size than ε₂ in both, and no such range is 0.05 eV wide. Within that stretch it comes nearest at 2.00 eV, where ε is −2.6 + 18i across c and 2.5 + 22i along c."]}, "run_times": {"this_property": ["r²SCAN single point with independent-particle optics (8 atoms, 490 k-points, 245-point k-mesh for the optics, 126 bands, k·p interpolation between the k-points): 63 s on 4 vCPUs (AMD EPYC)."]}}